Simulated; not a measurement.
{"formula": "Ti2Co3Ga", "space_group": "P-3m1", "property": "Bader charges", "method": {"name": "r²SCAN, with Bader's analysis of the density", "program": "our DFT code", "known_error": "In our tests on over 100 crystals, our DFT code's and VASP's mean charges of an element differed by 0.01 e in the median, and by about 0.3 e at most, in perchlorates, where our DFT code's match a calculation with all the electrons."}, "notes": ["Sites are numbered by element in the order of the structure's list, and are given only where an element's atoms differ by 0.05 e or more.", "A Bader charge is not an oxidation state: in a salt it's usually smaller, and in an alloy it also counts how the atoms share the space.", "Our own script averages the atoms' charges, and gives any maximum of the density on a bond between two like atoms of a non-metal or metalloid to those atoms.", "Electrons between the atoms, as in an electride, count as an atom's unless the density has a maximum there.", "The remaining notes are on the crystal's structure and ground state.", "r²SCAN puts the magnetic metals Cr, Fe and Co too low in energy beside many of their compounds, so one that has been made can seem unstable, most of all where that element is among its competing phases.", "r²SCAN can give a metal moments that are too large, or that the real one lacks, and can choose the wrong order."], "values": {"mean_charges_e": {"Ti": 1.36, "Co": -0.89, "Ga": -0.05}, "charges_of_unlike_sites_e": {"Co1": -0.91, "Co2": -0.71, "Co3": -1.05}, "mean_basin_volumes_Å3": {"Ti": 9.4, "Co": 14.5, "Ga": 13.2}}, "structure": {"cell": {"a": 4.135, "c": 10.197}, "sites": [["Ti", "1a", 0, 0, 0], ["Ti", "1b", 0, 0, 0.5], ["Ti", "2d", "1/3", "2/3", 0.1771], ["Co", "2c", 0, 0, 0.248], ["Co", "2d", "1/3", "2/3", 0.4185], ["Co", "2d", "1/3", "2/3", 0.9188], ["Ga", "2d", "1/3", "2/3", 0.6641]], "relaxed_in": "r²SCAN", "starting_structure": "a calculated one from the Alexandria database"}, "ground_state": {"method": "r²SCAN", "program": "our DFT code", "energy_above_hull_meV_per_atom": 8, "magnetic_order": "ferromagnetic"}, "run_times": {"this_property": ["Our DFT code, r²SCAN single point with Bader charges (12 atoms, 576 k-points, spin-polarised): 38 s on 16 vCPUs (AMD EPYC)."]}}